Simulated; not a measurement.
{"formula": "NaBaPS4", "space_group": "P2_1/m", "property": "refractive index and optical absorption", "method": {"name": "r²SCAN+rVV10 by independent particles, moved to HSE06's gap, without excitons, local fields, phonons or spin–orbit coupling", "program": "dft", "known_error": "In our tests on 54 crystals with direct gaps over 1.2 eV, it missed the refractive index measured below the gap by 3% on average, while Abbe numbers were about a quarter too high, and absorption near the edge was often only half the measured."}, "notes": ["The onsets share the error of HSE06's gap. In our tests on 150 semiconductors to which it gave 1 to 4 eV, HSE06 missed the measured gap by 0.3 eV on average, and was up to about 1 eV too narrow in ionic ones.", "Coordinates of k are in the reciprocal axes of the conventional cell.", "The remaining notes are on the crystal's structure and ground state.", "The gap in r²SCAN+rVV10 is typically 20 to 30% too narrow, by our tests."], "structure": {"cell": {"a": 6.612, "b": 6.616, "c": 8.652, "beta": 103.23}, "sites": [["Na", "2e", 0.2277, 0.25, 0.0363], ["Ba", "2e", 0.2226, 0.25, 0.5376], ["P", "2e", 0.7986, 0.25, 0.7263], ["S", "2e", 0.5775, 0.25, 0.8531], ["S", "2e", 0.6813, 0.25, 0.4822], ["S", "4f", 0.0123, 0.5027, 0.2238]], "relaxed_in": "r²SCAN+rVV10", "starting_structure": "a calculated one from the Open Quantum Materials Database"}, "values": {"refractive_index_at_long_wavelengths": 2.05, "electronic_permittivity": 4.21, "refractive_index_at_589_nm": 2.12, "refractive_index_at_589_nm_by_polarisation": {"at 40° from c": 2.09, "along b": 2.12, "at 27° from a": 2.14}, "birefringence_at_long_wavelengths": 0.047, "birefringence_at_589_nm": 0.054, "abbe_number": 22, "onset_of_direct_absorption_at_1_per_μm_eV": 4.01, "onset_above_band_gap_eV": 0.62, "onset_of_direct_absorption_at_10_per_μm_eV": 4.66, "direct_absorption_at_589_nm_per_μm": 0, "efficiency_of_an_ideal_solar_cell_0.5_μm_thick_by_direct_absorption_percent": 0.2}, "ground_state": {"method": "r²SCAN+rVV10", "program": "dft", "energy_above_hull_meV_per_atom": 30, "magnetic_order": "none"}, "notes_on_the_results": {"notes": ["Every transition is moved up by 0.74 eV, which makes the least direct gap 3.44 eV, as in HSE06. The band gap in HSE06 is 3.39 eV, and without phonons nothing is absorbed between the two.", "The transition across r²SCAN+rVV10's least direct gap, at the zone-boundary point k = (0.5, 0, 0), is forbidden or nearly so: its Kane energy 2|p|²/m is under 0.01 eV. The first transition at that point whose mean Kane energy is 1 eV or more lies 1.74 eV higher.", "Direct absorption that is under 1 per μm, but can still matter in a thick piece, begins at the least direct gap of 3.44 eV.", "Some polarisation reaches 1 per μm at 3.90 eV, and at 4.13 eV all of them do, a spread of 0.23 eV. The first polarisation lies along b and the last at 28° from a, 90° apart.", "Up to 10 eV, the mean ε₂, smoothed by 0.1 eV, has peaks of 6.9 at 7.0 eV and 7.0 at 8.8 eV."]}, "run_times": {"this_property": ["HSE06 single point with band energies (14 atoms, 30 k-points, bands at 7 k-points): 25 s on 16 vCPUs (Intel Xeon).", "r²SCAN+rVV10 single point with independent-particle optics (14 atoms, 54 k-points, 125 bands, k·p interpolation between the k-points): 1.7 min on 4 vCPUs (Intel Xeon).", "r²SCAN+rVV10 single point with independent-particle optics (14 atoms, 54 k-points, 1 k-point for the optics, 40 empty bands): 51 s on 4 vCPUs (Intel Xeon).", "Together these used 17 vCPU-minutes."]}}